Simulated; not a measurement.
{"formula": "HfZr2Se6", "space_group": "P-3m1", "property": "band gap under pressure", "method": {"name": "r²SCAN+rVV10, from cells of slightly less and more volume with the shape and atoms relaxed, at 0 K", "program": "dft", "known_error": "In our tests of r²SCAN on nine mostly stiff crystals without moments, the gap's dE/d ln V was on average 1.0 eV from the measured one and its dE/dP 7 meV per GPa, though a soft crystal's error per GPa can be many times that."}, "notes": ["Its molecules, chains or layers are only weakly bound to one another, so the modulus, and any slope per GPa, is rough.", "The slopes leave out spin–orbit coupling, which can change them.", "The remaining notes are on the crystal's structure and ground state.", "With spin–orbit coupling a gap in r²SCAN+rVV10 is usually too narrow, so it needn't be nearer the real one than the gap without."], "caution": "Some of these results are doubtful; see the notes after them.", "structure": {"cell": {"a": 3.776, "c": 18.574}, "sites": [["Hf", "1a", 0, 0, 0], ["Zr", "2c", 0, 0, 0.3333], ["Se", "2d", "1/3", "2/3", 0.0834], ["Se", "2d", "1/3", "2/3", 0.418], ["Se", "2d", "1/3", "2/3", 0.7515]], "relaxed_in": "r²SCAN+rVV10", "starting_structure": "a calculated one, made by putting other elements into a structure from the Materials Project or the Crystallography Open Database and relaxing it with the learned potential PET-OMat"}, "values": {"gap_slope_with_pressure_meV_per_GPa": null, "gap_slope_with_log_volume_eV": null, "least_direct_gap_slope_with_log_volume_eV": null, "hydrostatic_bulk_modulus_GPa": 28.9}, "ground_state": {"method": "r²SCAN+rVV10", "program": "dft", "energy_above_hull_meV_per_atom": 1, "band_gap_eV": 0.63, "band_gap_with_spin_orbit_eV": 0.48, "magnetic_order": "none"}, "notes_on_the_results": {"notes": ["With 2% less and more volume (steps of 0.02 in ln V), and the shape and atoms relaxed, the pressure changes by +0.65 and −0.51 GPa, which is a bulk modulus of 28.9 GPa. Each 1% of volume changes a by 0.15% and c by 0.70%.", "The r²SCAN+rVV10 gap changes by −107 meV when squeezed and by +75 meV when stretched. Those make no single slope. The squeezed side alone gives a dE/d ln V of 5.37 eV and the stretched side 3.73, and neither counts as a result.", "The least direct gap changes by −85 meV when squeezed and by +44 meV when stretched. Those make no single slope. The squeezed side alone gives a dE/d ln V of 4.23 eV and the stretched side 2.19, and neither counts as a result.", "The remaining notes are on the crystal's structure and ground state.", "The crystal's relaxation moved far from the starting structure.", "At its size, the gap in r²SCAN+rVV10 is typically 20 to 40% too narrow, by our tests, and can be under half the real one."]}, "run_times": {"this_property": ["r²SCAN+rVV10 relaxation in a fixed cell, 5 runs (9 atoms, 200 k-points): from 8 s (1 step) to 14 s (4 steps) on 16 vCPUs (AMD EPYC), summing to 52 s.", "r²SCAN+rVV10 single point with band energies, 3 runs (9 atoms, 144 k-points): from 13 s (bands at 34 k-points) to 14 s (bands at 27 k-points) on 4 vCPUs (AMD EPYC), summing to 41 s.", "Together these used 17 vCPU-minutes."]}}